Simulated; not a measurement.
{"formula": "C16H18O2", "space_group": "C2/c", "property": "refractive index and optical absorption", "method": {"name": "r²SCAN+rVV10 by independent particles, moved to HSE06's gap, without excitons, local fields, phonons or spin–orbit coupling", "program": "dft", "known_error": "In our tests on three crystals of molecules or rare-gas atoms the refractive index was 6 to 9% too high, partly because their relaxed cells are denser than the measured ones."}, "notes": ["Local fields, which are strong in a molecule or a molecular ion, would lower the index most along its bonds, and can halve the birefringence, though they hardly changed a carbonate's.", "The onsets rest on HSE06's gap, which is too narrow in such crystals, and leave out excitons, which lower a real edge and so take back much of that error, or reverse it. In our two tests, that gap lay 0.3 and 0.4 eV above the measured edge of absorption.", "Coordinates of k are in the reciprocal axes of the conventional cell.", "The remaining notes are on the crystal's structure and ground state.", "In a crystal of molecules, the gap in r²SCAN+rVV10 was typically 35 to 45% narrower than by G₀W₀ in our tests."], "structure": {"cell": {"a": 26.16, "b": 5.361, "c": 9.159, "beta": 97.23}, "sites": [["C", "8f", 0.0258, -0.0082, 0.2222], ["C", "8f", 0.0725, 0.228, 0.0635], ["C", "8f", 0.0745, 0.4372, 0.9734], ["C", "8f", 0.1137, 0.0615, 0.0811], ["C", "8f", 0.1172, 0.4767, 0.9011], ["C", "8f", 0.1561, 0.1048, 1.0062], ["C", "8f", 0.1588, 0.3111, 0.9153], ["C", "8f", 0.2041, 0.3581, 0.8332], ["H", "8f", 0.0298, 0.1827, 0.6623], ["H", "8f", 0.042, 0.4361, 0.4583], ["H", "8f", 0.0569, 0.0024, 0.3137], ["H", "8f", 0.1131, 0.1025, 0.6497], ["H", "8f", 0.1182, 0.361, 0.3308], ["H", "8f", 0.1876, -0.0285, 0.0187], ["H", "8f", 0.1918, 0.377, 0.7149], ["H", "8f", 0.2234, 0.4671, 0.3685], ["H", "8f", 0.2325, 0.2085, 0.8501], ["O", "8f", 0.0285, 0.2007, 0.127]], "relaxed_in": "r²SCAN+rVV10", "starting_structure": "a measured one from the Crystallography Open Database"}, "values": {"refractive_index_at_long_wavelengths": 1.72, "electronic_permittivity": 2.96, "refractive_index_at_589_nm": 1.76, "refractive_index_at_589_nm_by_polarisation": {"at 34° from c": 1.61, "along b": 1.75, "at 27° from a": 1.91}, "birefringence_at_long_wavelengths": 0.265, "birefringence_at_589_nm": 0.296, "abbe_number": 25, "onset_of_direct_absorption_at_1_per_μm_eV": 4.57, "onset_above_band_gap_eV": 0.03, "onset_of_direct_absorption_at_10_per_μm_eV": 4.72, "direct_absorption_at_589_nm_per_μm": 0, "efficiency_of_an_ideal_solar_cell_0.5_μm_thick_by_direct_absorption_percent": 0.0}, "ground_state": {"method": "r²SCAN+rVV10", "program": "dft", "energy_above_hull_meV_per_atom": 160, "magnetic_order": "none"}, "notes_on_the_results": {"notes": ["Every transition is moved up by 0.84 eV, which makes the least direct gap 4.56 eV, as in HSE06. The band gap in HSE06 is 4.54 eV, and without phonons nothing is absorbed between the two.", "The transition across r²SCAN+rVV10's least direct gap, at the zone-boundary point k = (1, 0, 0), is forbidden or nearly so: its Kane energy 2|p|²/m is under 0.01 eV. The first transition at that point whose mean Kane energy is 1 eV or more lies 0.04 eV higher.", "Some polarisation reaches 1 per μm at 4.56 eV, and at 4.78 eV all of them do, a spread of 0.21 eV. The first polarisation lies along b and the last at 12° from c, 90° apart.", "Up to 12 eV, the mean ε₂, smoothed by 0.1 eV, has peaks of 4.7 at 5.6 eV and 4.1 at 6.1 eV.", "The remaining notes are on the crystal's structure and ground state.", "Its volume ends 9% smaller than in the measured structure from which it began. The calculation leaves out thermal and zero-point expansion."]}, "run_times": {"this_property": ["HSE06 single point with band energies (72 atoms, 10 k-points, bands at 6 k-points): 79 s on 16 vCPUs (Intel Xeon).", "r²SCAN+rVV10 single point with independent-particle optics (72 atoms, 36 k-points, 256 bands, k·p interpolation between the k-points): 73 s on 16 vCPUs (Intel Xeon).", "r²SCAN+rVV10 single point with independent-particle optics (72 atoms, 36 k-points, 1 k-point for the optics, 105 empty bands): 40 s on 16 vCPUs (Intel Xeon).", "Together these used 51 vCPU-minutes."]}}